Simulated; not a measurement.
{"formula": "Ca3Ag3SiP2", "space_group": "P-62m", "property": "electric field gradients and quadrupole couplings", "method": {"name": "r²SCAN", "program": "dft", "known_error": "In our tests on 74 crystals, 83 quadrupole couplings of various elements lay typically 10% from the measured ones, and within 25% four times in five, though small ones can be far off."}, "notes": ["The gradients are for atoms at rest. Vzz is the tensor's principal value of largest size. A coupling is the size of eQVzz/h, for the isotope's tabulated quadrupole moment Q (Stone, IAEA, INDC(NDS)-0833, 2021)."], "caution": "Some of these results are doubtful; see the notes after them.", "values": {"sites": {"Ca": {"Vzz_1e21_V_per_m2": 1.28, "asymmetry": 0.06, "Vzz_axis": "at right angles to c (towards a neighbouring Si)", "isotope": "43Ca", "quadrupole_coupling_size_MHz": 1.26, "highest_NQR_line_MHz": 0.27}, "Ag": {"Vzz_1e21_V_per_m2": 1.17, "asymmetry": 0.87}, "Si": {"Vzz_1e21_V_per_m2": 3.97, "asymmetry": 0.0}, "P": {"Vzz_1e21_V_per_m2": -6.09, "asymmetry": 0.0}}}, "structure": {"cell": {"a": 7.112, "c": 4.112}, "sites": [["Ca", "3f", 0.4259, 0, 0], ["Ag", "3g", 0.7569, 0, 0.5], ["Si", "1a", 0, 0, 0], ["P", "2d", "1/3", "2/3", 0.5]], "relaxed_in": "r²SCAN", "starting_structure": "a calculated one, made by putting other elements into a structure from the Materials Project or the Crystallography Open Database and relaxing it with the learned potential PET-OMat"}, "ground_state": {"method": "r²SCAN", "program": "dft", "energy_above_hull_meV_per_atom": 22, "magnetic_order": "none"}, "notes_on_the_results": {"notes": ["Among the atoms of Ca, Vzz lies along 3 different directions.", "At Ag, Si and P, a coarser mesh of k-points may change the gradient by up to a quarter, or by 0.04 × 10²¹ V/m² where it is small.", "Where the asymmetry is near 1, Vzz's sign and axis say little."]}, "run_times": {"this_property": ["r²SCAN single point with electric field gradients (9 atoms, 2,880 k-points): 16 s on 16 vCPUs (AMD EPYC).", "r²SCAN single point with electric field gradients (9 atoms, 1,296 k-points): 31 s on 4 vCPUs (AMD EPYC).", "Together these used 6.3 vCPU-minutes."]}}